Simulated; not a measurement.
{"formula": "K3Cu3Th2S7", "space_group": "Cmcm", "property": "the gap and the moments in HISS, a hybrid with two range separations", "method": {"name": "a middle-range hybrid, starting from the crystal as relaxed in r²SCAN", "program": "dft", "run_in": "HISS", "in_general": "HISS has exact exchange only at middle range (Lucero et al., 2012). Spin–orbit coupling and zero-point motion are left out. Allowing for those, in our tests it usually beat HSE06 in main-group semiconductors above 1.5 eV (tetrahedral ones mostly within 0.3), copper and silver halides, and wide-gap ionic crystals, though there it stays too narrow. Narrower gaps were too wide, and transition-metal oxides' by up to 3 eV. The DFT code gives the levels and the moments, and our own scripts find the band edges among them.", "caveats": ["The authors of HISS fitted its three parameters partly to the band gaps of a small set of solids, and this crystal may have been among them.", "Its structure was published in Pbcn, which lies within 0.1 Å of Cmcm, the group used here."]}, "notes": ["The DFT code calculated the crystal as relaxed in r²SCAN, with no atom moved, in HISS, which has exact exchange only at middle range, on PBE: at most 36%, where two electrons are 0.8 Å apart, and none where they meet or are far apart."], "structure": {"cell": {"a": 4.057, "b": 14.172, "c": 24.698}, "sites": [["K", "4c", 0, 0.0693, 0.25], ["K", "8f", 0, 0.454, 0.5618], ["Cu", "4c", 0, 0.3417, 0.25], ["Cu", "8f", 0, 0.2627, 0.0372], ["Th", "8f", 0, 0.1904, 0.6418], ["S", "4c", 0, 0.7496, 0.25], ["S", "8f", 0, 0.1427, 0.532], ["S", "8f", 0, 0.1819, 0.1196], ["S", "8f", 0, 0.4346, 0.1728]], "relaxed_in": "r²SCAN", "starting_structure": "a calculated one from the Materials Project"}, "values": {"band_gap_by_HISS_in_eV": 2.63, "excess_of_the_least_direct_gap_over_the_band_gap_by_HISS_in_eV": 0}, "notes_on_the_results": {"notes": ["Band gap (HISS): 2.63 eV, direct, at the zone-boundary point k = (0, 1, 0). r²SCAN's own gap is 1.61 eV, and direct. Here k is in the reciprocal axes of the conventional cell."]}, "run_times": {"this_calculation": ["HISS single point with band energies (30 atoms, 20 k-points, bands at 2 k-points): 5.4 min on 32 vCPUs (Intel Xeon)."]}}